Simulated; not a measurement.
{"formula": "Ti4Ru3Pt", "space_group": "Pmmm", "property": "relaxed structure and formation energy", "method": {"name": "r²SCAN", "program": "dft", "known_error": "On alloys and other crystals with few anions or none in our tests, it missed measured formation enthalpies by 0.05 eV per atom and volumes by 1.5% on average. Its competing phases and elements may have used any of our builds. Put on one zero, their energies agreed within 0.13 meV per atom in nine of ten, but about one magnetic run in fifty ended in another state."}, "notes": ["A learned potential took the relaxation's first steps, and DFT finished it. No distortion of lower symmetry was looked for, except any that an order of spins or orbitals brings, so the crystal may be unstable against one.", "The values with spin–orbit coupling rest on a further run, with no atom moved. All the others leave it out.", "The hull is built from a list of measured and predicted phases of these elements, in the same method. Most of those were relaxed by a learned potential and then loosely by DFT, which in a few left the potential's cell as it was.", "In our tests the cohesive energies of 22 transition metals missed by 0.4 eV per atom on average, and a compound carries its elements' errors in proportion.", "The states at the Fermi level are averaged over about 0.1 eV.", "A label such as Ti1 counts that element's sites, in the structure's order.", "The formation energy is relative to ω-Ti (lower in r²SCAN than its usual form), hcp Ru and fcc Pt.", "Our list of phases has no other structure of this formula, so none was compared."], "values": {"formation_energy_eV_per_atom": -0.813, "energy_above_hull_meV_per_atom": 67, "cohesive_energy_eV_per_atom": 6.23, "band_gap_eV": 0.0, "states_at_fermi_level_per_eV_per_atom": 0.81, "unenhanced_sommerfeld_coefficient_mJ_per_K2_per_mol_of_atoms": 1.91, "density_g_per_cm3": 9.74, "volume_Å3_per_atom": 14.69, "magnetic_order": "none", "formation_energy_with_spin_orbit_eV_per_atom": -0.812, "band_gap_with_spin_orbit_eV": 0.0, "states_at_fermi_level_with_spin_orbit_per_eV_per_atom": 0.81, "dimensions_of_bonding": 3, "is_polar": false, "nearest_neighbours_Å": {"Ti–Ru": 2.61, "Ti–Pt": 2.68}, "neighbours": {"Ti1": "8 Ru at 2.68 Å and 6 Ti (4 at 3.02 and 2 at 3.13 Å)", "Ti2": "4 Ru at 2.66 Å, 4 Pt at 2.68 Å and 6 Ti (4 at 3.11 and 2 at 3.13 Å)", "Ti3": "6 Ru (2 at 2.61 and 4 at 2.68 Å), 2 Pt at 2.72 Å and 6 Ti (2 at 3.02, 2 at 3.11 and 2 at 3.13 Å)", "Ru1": "8 Ti (4 at 2.61 and 4 at 2.68 Å) and 6 Ru (4 at 3.07 and 2 at 3.13 Å)", "Ru2": "8 Ti (2 at 2.66 and 6 at 2.68 Å), 2 Pt at 3.06 Å and 4 Ru (2 at 3.07 and 2 at 3.13 Å)", "Pt": "8 Ti (4 at 2.68 and 4 at 2.72 Å), 4 Ru at 3.06 Å and 2 Pt at 3.13 Å"}, "lowest_mixture_of_other_formulas": [{"formula": "TiRu", "space_group": "Pm-3m", "share_of_atoms": 0.75, "formation_energy_eV_per_atom": -0.839, "structure_is_from": "the Materials Project"}, {"formula": "TiPt", "space_group": "P2_1/m", "share_of_atoms": 0.25, "formation_energy_eV_per_atom": -1.005, "structure_is_by_analogy": true}], "energy_above_that_mixture_meV_per_atom": 67}, "structure": {"cell": {"a": 3.129, "b": 4.347, "c": 8.643}, "sites": [["Ti", "1a", 0, 0, 0], ["Ti", "1c", 0, 0, 0.5], ["Ti", "2r", 0, 0.5, 0.2423], ["Ru", "1f", 0.5, 0.5, 0], ["Ru", "2s", 0.5, 0, 0.2515], ["Pt", "1h", 0.5, 0.5, 0.5]], "relaxed_in": "r²SCAN", "before_relaxation": {"source": "a calculated one from the Alexandria database", "space_group": "Pmmm", "cell": {"a": 3.126, "b": 4.383, "c": 8.721}, "sites": [["Ti", "1a", 0, 0, 0], ["Ti", "1c", 0, 0, 0.5], ["Ti", "2r", 0, 0.5, 0.2425], ["Ru", "1f", 0.5, 0.5, 0], ["Ru", "2s", 0.5, 0, 0.2505], ["Pt", "1h", 0.5, 0.5, 0.5]]}}, "notes_on_the_results": {"notes": ["No lower state came from starting with parallel or opposed spins."]}, "run_times": {"relaxation_and_ground_state": ["The learned potential PET-MAD, first guess at the structure, which DFT may not use (8 atoms): 9 s on 4 vCPUs (AMD EPYC).", "r²SCAN single point, 16 runs (8 atoms): from 12 s (256 k-points, light settings) to 45 s (288 k-points, spin-polarised, light settings) on 4 vCPUs (Intel Xeon), summing to 8.3 min.", "r²SCAN single point, 5 runs (16 atoms, spin-polarised, light settings): from 10 s to 22 s (both of those: 128 k-points) on 16 vCPUs, summing to 74 s.", "r²SCAN relaxation (8 atoms, 288 k-points, 6 steps): 8 s on 16 vCPUs (Intel Xeon).", "r²SCAN single point with band energies (8 atoms, 378 k-points, bands at 304 k-points): 8 s on 16 vCPUs (Intel Xeon).", "r²SCAN single point with density of states (8 atoms, 216 k-points, 1,728-point k-mesh for the density of states): 8 s on 16 vCPUs (Intel Xeon).", "r²SCAN+SOC single point with density of states (8 atoms, 216 k-points, 1,728-point k-mesh for the density of states): 54 s on 16 vCPUs (Intel Xeon).", "Together these used 74 vCPU-minutes."]}}